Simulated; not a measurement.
{"formula": "CdZn3Se4", "space_group": "Amm2", "property": "point defect", "of": {"defect": "Al on Zn's site", "site": ["Zn", "4e", 0.5, 0.2486, 0.2477]}, "method": {"name": "r²SCAN+rVV10 supercell at one k-point, searched from several starting structures in PBEsol, corrected for its size, and set against HSE06's band edges", "program": "VASP 6.6.1, with our DFT code for the band edges and the permittivity, and pydefect 0.10.1 for the correction"}, "notes": ["Charges from +1 to −1 were calculated, in a supercell of 48 atoms whose images lie 10.8 Å apart. There, at one mean-value k-point, away from Γ, VASP relaxed 13 defect structures with PBEsol, and then, with r²SCAN+rVV10, the best at each charge that the defect held. A relaxation stops, often at its first step in the second functional, once it is predicted to gain under 4 meV more in the first or 8 meV in the second, and that gain is counted. One that runs out of steps may have up to 50 meV left. The size correction (after Kumagai and Oba) uses a static permittivity of 9.6 to 9.7 by axis. Of two sites it is on the one that is lowest at a charge of +1, by 0.09 eV in PBEsol. Its other charges were started only there, and on another site its levels may differ.", "Only the nearest neighbours are listed, so longer bonds may be left out.", "The remaining notes are on the crystal's structure and ground state.", "The gap in r²SCAN+rVV10 is typically 20 to 30% too narrow, by our tests."], "caution": "Some of these results are doubtful; see the notes after them.", "values": {"host_band_gap_eV": 2.03, "stable_charges": [1, 0], "transition_levels": [{"charges": "+1/0", "above_valence_band_eV": 2.01, "below_conduction_band_eV": 0.02, "kind": "shallow donor"}], "formation_energy_with_fermi_level_at_valence_band_top_eV": {"+1": -1.27, "0": 0.74}, "formation_energy_with_fermi_level_in_mid_gap_eV": -0.26, "growth_for_these_energies": {"favours_the_defect": "most", "chemical_potentials_from_elements_at_0_K_eV": {"Al": -0.44, "Zn": -0.2}, "in_equilibrium_with": ["the phases into which the crystal would decompose, in its place", "elemental Cd", "solid CdSe from the Materials Project", "solid ZnSe from the Materials Project", "solid CdAl₂Se₄ from the Materials Project"]}}, "structure": {"cell": {"a": 4.057, "b": 8.147, "c": 11.548}, "sites": [["Cd", "2a", 0, 0, 0], ["Zn", "2a", 0, 0, 0.4969], ["Zn", "4e", 0.5, 0.2486, 0.2477], ["Se", "2b", 0.5, 0, 0.3722], ["Se", "2b", 0.5, 0, 0.8606], ["Se", "4d", 0, 0.2381, 0.6284]], "relaxed_in": "r²SCAN+rVV10", "starting_structure": "a calculated one from the Materials Project"}, "ground_state": {"method": "r²SCAN+rVV10", "program": "our DFT code", "energy_above_hull_meV_per_atom": 19, "magnetic_order": "none"}, "notes_on_the_results": {"notes": ["Aligned by the mean electrostatic potential, HSE06's valence-band top lies 0.30 eV below r²SCAN+rVV10's, and its conduction-band bottom 0.27 eV above r²SCAN+rVV10's, whose gap is 1.46 eV with the supercell's settings. Unless it is said below, a deep level stays put while those edges move, so its depth changes by that edge's shift.", "The level (+1/0) is shallow: no deeper state of its electron was found by a search that began in PBEsol, and a hydrogen-like model with a calculated band mass of 0.13 free-electron masses binds it by roughly 0.019 eV.", "At a charge of +1, it has 4 Se at 2.37 to 2.44 Å, where Zn had 4 Se at 2.43 to 2.48 Å.", "These energies put the crystal 19 meV per atom above its competing phases of other formulas, which is within the functional's error, so it is taken as level with them, which narrows the chemical potentials' range or fixes them.", "With the Fermi level at the valence-band top, the formation energy is 4.00 eV at a charge of −1. By these runs that charge is never stable, and in a larger cell the defect may not keep it.", "With the Fermi level less than 1.27 eV above the valence-band top its energy is below zero, so it would form until it had pushed the Fermi level back.", "The remaining notes are on the crystal's structure and ground state.", "Another structure of this formula, one from the Materials Project in space group P-43m, lies 6 meV per atom below the crystal."], "on_the_method": {"known_error": "Twenty donors' levels were 0.15 eV from measured ones on average, but the seven deeper than 0.1 eV were 0.4 off and the worst 1.4; formation energies were 0.5 eV off for Schottky and Frenkel pairs, nearly all in halides, and a like calculation of neutral oxygen vacancies was 0.8 eV off."}}, "run_times": {"this_property": ["Our DFT code, r²SCAN single point, 2 runs (8 atoms): 9 s (54 k-points) and 20 s (224 k-points) on 4 vCPUs (AMD EPYC).", "Our DFT code, r²SCAN single point with band energies, 2 runs (8 atoms, 54 k-points): 8 s (bands at 4 k-points) and 14 s (bands at 76 k-points) on 4 vCPUs (AMD EPYC).", "Our DFT code, HSE06 single point (8 atoms, 54 k-points): 24 s on 16 vCPUs (AMD EPYC).", "Our DFT code, r²SCAN single point with band energies (8 atoms, 96 k-points, bands at 4 k-points): 11 s on 4 vCPUs (Intel Xeon).", "Our DFT code, r²SCAN DFPT Γ-point phonons, permittivity and Born charges with their ground state (8 atoms, 80 k-points, 539-point k-mesh for the density and further k-points of its own for the field's response): 2.6 min on 16 vCPUs (Intel Xeon).", "pydefect, finite-size charge corrections, 12 runs: 2 to 3 s each on 4 vCPUs (Intel Xeon), summing to 33 s.", "Its runs, timed or not, include those on the perfect crystal, and any on an element, but not those behind its hull of competing phases."]}}